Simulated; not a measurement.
{"formula": "Ti2MoMn3", "space_group": "P4/mmm", "property": "optical response and colour of a metal", "method": {"name": "r²SCAN", "program": "dft", "known_error": "In our tests on 21 metals, its reflectance near 633 nm missed the measured one by 4 percentage points in the median, but by 19 to 28 in copper, TiN and AuAl₂, and in an earlier test by 38 in VN."}, "notes": ["The spectrum is that of independent particles, without local fields or spin–orbit coupling. The free electrons' damping isn't calculated, but taken as 0.1 eV. The transitions between bands are smeared by 0.1 eV, and their lifetimes, which would smooth peaks and dips, are left out.", "A reflectance is a flat surface's at normal incidence, and the colour is that of its mirror reflection in daylight. They and ε are means over polarisations. The film is free-standing and has that mean ε, and the sunlight is AM1.5G. The sphere is far smaller than the wavelength, and a value for a range is a mean over photon energy.", "These are the figures of the magnetic order that is given, and can change much with that order. The plasma energy and colour can be far off if the moments are false.", "The lowest plasmon is taken as the first energy at which ε₁ rises through zero with an ε₂ under 2, or under 5 if that zero is sharp. The strongest peak of energy loss can lie far higher. Over 8 eV ε₁ often grazes zero, so the plasmon can be many eV wide, and another zero could have counted. Its energy hasn't been tested against measurement.", "The remaining notes are on the crystal's structure and ground state.", "r²SCAN can give a metal moments that are too large, or that the real one lacks, and can choose the wrong order."], "structure": {"cell": {"a": 2.97, "c": 8.939}, "sites": [["Ti", "2g", 0, 0, 0.3333], ["Mo", "1a", 0, 0, 0], ["Mn", "1d", 0.5, 0.5, 0.5], ["Mn", "2h", 0.5, 0.5, 0.1618]], "relaxed_in": "r²SCAN", "starting_structure": "a calculated one from the Alexandria database"}, "values": {"unscreened_plasma_energy_of_free_electrons_eV": 4.72, "least_unscreened_plasma_energy_over_polarisations_eV": 4.18, "polarisation_of_plasmon_and_onset": "across c", "lowest_plasmon_eV": 10.53, "interband_onset_eV": null, "reflectance_percent": {"450 nm": 61, "550 nm": 58, "633 nm": 56, "650 nm": 56}, "permittivity_at_633_nm": {"ε1": 14, "ε2": 30}, "interband_ε2": {"0.5 eV": 47, "0.75 eV": 33, "1 eV": 25, "1.25 eV": 30, "1.5 eV": 35, "2 eV": 30, "3 eV": 30, "5 eV": 13}, "colour_CIELAB": {"L*": 81, "a*": -1, "b*": -3, "C*": 3}, "sunlight_absorbed_by_an_opaque_piece_percent": 40, "daylight_through_a_10_nm_film_percent": 12, "width_of_hyperbolic_range_eV": 0.0, "absorption_of_a_small_sphere_in_water_um2_per_um3": {"400 to 700 nm": 7.2, "700 to 1350 nm": 3.7}, "mean_interband_ε2_from_800_to_2500_nm": 33}, "ground_state": {"method": "r²SCAN", "program": "dft", "energy_above_hull_meV_per_atom": 93, "magnetic_order": "ferromagnetic"}, "notes_on_the_results": {"notes": ["The free electrons' plasma energy is 4.72 eV (5.0 across c and 4.2 along c). The plasmon is given for light polarised across c, where the crystal conducts best. That polarisation's ε₁ first rises through zero at 0.93 eV, but with an ε₂ of 27 that is too damped to count as a plasmon. The lowest zero that is sharp, or has little loss, is the plasmon at 10.53 eV.", "Up to 8 eV, the mean ε₂ of the transitions between bands has a local peak of 37 at 2.4 eV. For light polarised across c, the ε₂ of the transitions between bands is already over 1 at 0.3 eV, the lowest energy that is looked at, so no onset is given. A clear window, in which it stays under 1 just above the plasmon, is looked for only where the plasmon lies under 5 eV.", "At 633 nm, depending on the polarisation, it reflects 55% across c and 58% along c, a contrast of 3 points.", "The absorption of a small sphere of it in water has no strong, clear peak between 0.5 and 5 eV, but rises to 28 μm² per μm³ by 5 eV. The sphere's plasmon needs ε₁ near −3.5 and a small ε₂.", "From 2.51 eV to 2.81 eV, ε₁ is negative for one polarisation and positive for another, and that is the widest of several such stretches. But to count as hyperbolic it has to be larger in size than ε₂ in both, and no such range is 0.05 eV wide. Within that stretch it comes nearest at 2.72 eV, where ε is 1.9 + 35i across c and −1.3 + 31i along c."]}, "run_times": {"this_property": ["r²SCAN single point with independent-particle optics (6 atoms, 1,152 k-points, 99 bands, k·p interpolation between the k-points, spin-polarised): 3.1 min on 4 vCPUs (AMD EPYC)."]}}